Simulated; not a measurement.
{"formula": "Sc6Se2S", "space_group": "P2_1/c", "property": "surface energy and work function", "of": {"face": "(0 0 1)", "terminations": ["half a plane of Se, with Sc at 0.17 Å beneath it as cut", "half a plane of Se, with Sc at 1.46 Å beneath it as cut"]}, "method": {"name": "r²SCAN on a slab", "program": "dft", "known_error": "In our r²SCAN tests, work functions were 0.2 eV too low on average and up to 0.7 (37 faces of 16 crystals), and five elements' mean surface energies within 21% of measurement; compounds' are untested."}, "notes": ["The surface stress is rough: in our test on one face of a metal, it went from 0.8 to 1.9 N/m with the mesh and the thickness.", "The cut leaves half of one plane on each side, and a face that ends in a whole plane can have very different values.", "The cut breaks 21.7 Sc–Sc (3.18 to 3.59 Å), 13.2 Sc–Se (2.69 to 2.81 Å) and 2.4 Sc–S (2.52 Å) bonds per nm², for the two new faces together.", "The slab's two sides differ, so its energy and stress are their means, and any pair of numbers is in the order of the terminations.", "The slab is bare and stoichiometric. A learned potential (PET-OMat) chose its cut and starting positions, from which r²SCAN relaxed it, with its middle held. A reconstruction may have been missed, and no other thickness was tried."], "values": {"mean_surface_energy_J_per_m2": 1.13, "work_function_eV": [2.85, 3.62], "mean_tensile_surface_stress_averaged_over_directions_N_per_m": 0.6, "outer_atoms_move_out_from_slab_middle_A": [{"Se": -0.19}, {"Se": -0.12}]}, "structure": {"cell": {"a": 6.146, "b": 6.764, "c": 10.569, "beta": 121.1}, "sites": [["Sc", "4e", 0.0812, 0.0343, 0.258], ["Sc", "4e", 0.2122, 0.6656, 0.062], ["Sc", "4e", 0.4, 0.1978, 0.0529], ["Se", "4e", 0.3449, 0.1292, 0.7769], ["S", "2a", 0, 0, 0]], "relaxed_in": "r²SCAN", "starting_structure": "a calculated one from the Alexandria database", "slab": {"atoms": 72, "thickness_A": 18.1, "surface_cell": {"a": 6.76, "b": 12.29, "gamma": 90.0}}}, "ground_state": {"method": "r²SCAN", "program": "dft", "energy_above_hull_meV_per_atom": 64, "magnetic_order": "none"}, "notes_on_the_results": {"notes": ["Another cut of this face gives 1.09 J/m², as the mean of its two sides."]}, "run_times": {"this_property": ["The learned potential PET-OMat, first guess at the structure, which DFT may not use (18 atoms): 17 s on 4 vCPUs (AMD EPYC).", "The learned potential PET-OMat, screening and relaxations of candidate slabs, 3 runs (at most 112 atoms): from 49 s (1 face) to 8.7 min (15 faces) on 16 vCPUs, summing to 11 min.", "r²SCAN relaxation in a fixed cell (72 atoms, 12 k-points, cell with vacuum, 6 steps): 2.6 min on 16 vCPUs (AMD EPYC).", "r²SCAN single point, 3 runs: from 30 s (18 atoms, 600 k-points) to 2.0 min (72 atoms, 24 k-points, cell with vacuum) on 16 vCPUs (AMD EPYC), summing to 3.2 min.", "r²SCAN relaxation in a fixed cell, 5 runs (cell with vacuum): from 67 s (36 atoms, 24 k-points, 6 steps) to 5.1 min (72 atoms, 18 k-points, 6 steps) on 16 vCPUs (AMD EPYC), summing to 15 min.", "r²SCAN single point, 8 runs: from 40 s (18 atoms, 540 k-points) to 5.0 min (72 atoms, 30 k-points, cell with vacuum) on 16 vCPUs (AMD EPYC), summing to 17 min.", "Together these used 13 vCPU-hours.", "These runs were for 6 cuts of its faces together."]}}